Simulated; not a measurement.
{"formula": "Pu2O5", "space_group": "C2/c", "property": "refractive index and optical absorption", "method": {"name": "r²SCAN by independent particles, moved to HSE06's gap, without excitons, local fields, phonons or spin–orbit coupling", "program": "dft", "known_error": "We have no test on magnets, and in our tests on 54 other crystals with direct gaps over 1.2 eV, it missed the refractive index measured below the gap by 3% on average."}, "notes": ["Spin–orbit coupling, which is left out, splits a partly filled f shell, and may change the gap and this spectrum markedly.", "The onsets share the error of HSE06's gap. We have no test on such magnets, and in our tests on four magnetic dioxides of actinides HSE06 missed the measured gap by 0.3 eV on average.", "The remaining notes are on the crystal's structure and ground state.", "A partly filled 5f shell has several states in r²SCAN, and a calculation can end in one that is up to 0.1 eV per atom above the lowest, with another gap and another ranking of the magnetic orders.", "r²SCAN puts the filled 5f levels of plutonium too high and the empty ones too low, so the real gap may be much wider than r²SCAN's, as it was by 1.5 to 2 eV in our tests of three dioxides.", "With spin–orbit coupling a gap in r²SCAN is usually too narrow, so it needn't be nearer the real one than the gap without.", "r²SCAN can choose the wrong magnetic order, or give one to a crystal that really has none."], "caution": "Some of these results are doubtful; see the notes after them.", "values": {"refractive_index_at_long_wavelengths": 2.16, "electronic_permittivity": 4.67, "refractive_index_at_589_nm": 2.28, "refractive_index_at_589_nm_by_polarisation": {"at 14° from c": 2.25, "at 39° from a": 2.27, "along b": 2.32}, "birefringence_at_long_wavelengths": 0.097, "birefringence_at_589_nm": 0.072, "abbe_number": null, "onset_of_direct_absorption_at_1_per_μm_eV": 2.9, "onset_above_band_gap_eV": 0.61, "onset_of_direct_absorption_at_10_per_μm_eV": 3.15, "direct_absorption_at_589_nm_per_μm": 0, "efficiency_of_an_ideal_solar_cell_0.5_μm_thick_by_direct_absorption_percent": 5.6}, "structure": {"cell": {"a": 9.268, "b": 6.542, "c": 8.181, "beta": 115.5}, "sites": [["Pu", "4a", 0, 0, 0], ["Pu", "4e", 0, 0.4582, 0.25], ["O", "4e", 0, 0.0929, 0.25], ["O", "8f", 0.0104, 0.2944, 0.9713], ["O", "8f", 0.2199, 0.4623, 0.3561]], "relaxed_in": "r²SCAN", "starting_structure": "a guess, made by putting other elements into another crystal's structure, and relaxing or resizing it with learned potentials"}, "ground_state": {"method": "r²SCAN", "program": "dft", "energy_above_hull_meV_per_atom": 31, "magnetic_order": "ferromagnetic", "kind_of_order_is_decided_in_this_method": false}, "notes_on_the_results": {"notes": ["Every transition is moved up by 1.71 eV, which makes the least direct gap 2.33 eV, as in HSE06. The band gap in HSE06 is 2.29 eV, and without phonons nothing is absorbed between the two.", "The transition across r²SCAN's least direct gap, at Γ, is forbidden or nearly so: its Kane energy 2|p|²/m is under 0.01 eV. No transition at that point up to 3.0 eV higher has a mean Kane energy of 1 eV.", "Direct absorption that is under 1 per μm, but can still matter in a thick piece, begins at the least direct gap of 2.33 eV.", "Some polarisation reaches 1 per μm at 2.88 eV, and at 2.97 eV all of them do, a spread of 0.09 eV. The first polarisation lies at 13° from c and the last at 6° from a, 84° apart.", "Up to 9 eV, the mean ε₂, smoothed by 0.1 eV, has peaks of 3.7 at 3.4 eV and 4.8 at 7.3 eV.", "The mean index rises by 0.1381 from 656 to 486 nm, for an Abbe number of 9.3, which doesn't count, since the crystal absorbs at or near those wavelengths.", "Sunlight (AM1.5G) offers 9.2 mA/cm² above the band gap of 2.29 eV, of which a film 500 nm thick on a mirror, with no reflection at its front, absorbs 3.1. With only the radiative loss of a perfect absorber with that gap, a film's efficiency would be 5.6%. That is as uncertain as the absorption near the edge.", "The shift exceeds the gap that it corrects, so the strength of the absorption near the edge is uncertain. Where that absorption is strong, the index is uncertain too, even at long wavelengths. In a magnet one shift for all transitions is crude, and those within an ion's own shell, which colour many such crystals, are missing. With Pu, spin–orbit coupling could lower the edge by anything from almost nothing to about 1.2 eV, and no value from this spectrum is corrected for that. If p, d or f levels of Pu form a band edge, spin–orbit coupling mixes them, which can brighten a weak or forbidden transition, though not one that parity forbids, and can shrink the spread between polarisations. r²SCAN misplaces the f levels of Pu, so the transitions from or to them are unreliable.", "The remaining notes are on the crystal's structure and ground state.", "The ground state's moments on plutonium are the spins alone, without the orbital moments that spin–orbit coupling brings. The real moments on plutonium, and their order, may be quite different, or they may vanish.", "The magnetic order is undecided, since the lowest states are too close to rank with confidence.", "The gap depends on the order: in r²SCAN and on the same k-points, another state, with opposed spins and no net moment, has a gap that is 0.34 eV wider."]}, "run_times": {"this_property": ["HSE06 single point with band energies, 2 runs (14 atoms, 45 k-points, bands at 6 k-points, spin-polarised): 5.8 to 6.8 min each on 16 vCPUs (AMD EPYC).", "PBEsol+U single point, 2 runs (14 atoms, 15 k-points, spin-polarised): 13 to 16 s each on 4 vCPUs (AMD EPYC).", "PBEsol+U search for the lowest filling of the orbitals (14 atoms, 15 k-points, spin-polarised, light settings): 64 s on 4 vCPUs (AMD EPYC).", "r²SCAN single point with independent-particle optics, 2 runs (14 atoms, 240 k-points, spin-polarised): 87 s (1 k-point for the optics, 67 empty bands) and 13 min (95 empty bands, k·p interpolation between the k-points) on 16 vCPUs (AMD EPYC).", "Together these used 7.4 vCPU-hours."]}}